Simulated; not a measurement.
{"material": "amorphous SiO₂/largely crystalline HfO₂ with an oxide layer of 75% Ta and 25% Lu", "family": "dipole layers between amorphous silica and largely crystalline hafnia", "design": {"dopant": "Lu", "codopant": "Ta", "share": 75}, "added_cations_1e14_per_cm2": {"Lu": 1.81, "Ta": 5.44}, "method": "Learned potentials made this structure. NEP89 quenched the two films, and PET-MAD relaxed them, and then, with every mass set to 25 u, melted the middle of the stack at 5000 K, held it at 3200 K for 4.5 ps, cooled it to 1400 K in 9 ps and then to 100 K, and relaxed it. r²SCAN at 500 eV (PAW, Γ point, dipole correction) then relaxed it for up to 12 steps, towards 0.12 eV/Å. Atoms tagged 0 stayed where the potentials put them, and those tagged 2 moved as one body. The undoped stacks' and crystalline oxides' values were calculated beforehand in the DFT code, with the same PAW files. A threshold shift is the vacuum step of a blank, which is the same stack with a layer of HfO₂, less this stack's.", "check_against_measurements": "This method missed its check: for six elements, differences between mean shifts were 0.32 V off, where 0.25 was allowed and predicting no change gives 0.44. That supports a large change's direction, and not its size. The other quantities are unchecked. No measured shift was compared for Lu.", "limits": "There is no silicon channel, gate metal or fixed charge, and the layer was put at the interface by hand. The potentials have no explicit long-range electrostatics. PET-MAD's energies favour large dipoles more than r²SCAN's do, so it probably exaggerates differences between layers. The slab's free faces can set its gap. The melt's height is fixed by an assumed volume for each oxide, which the added thickness mostly repeats.", "note": "This is one small glass. Its step scatters from glass to glass by 0.6 to 1.2 V, depending on the layer, so only the mean of many is a prediction. A state's shares are as the DFT code divides it among the atoms, and another division would give other shares.", "zero_of_the_shifts": "The blank only adds HfO₂ to HfO₂, which should shift nothing, yet its vacuum step lies 0.26 ± 0.05 V from that of the stack with no layer, for an unknown cause. So the zero of these shifts is unsure by about that much, and those from the blank were mostly more negative than the measured ones.", "threshold_shift_of_all_cells_V": {"mean": 0.035, "standard_error": 0.078, "cells": 127, "mean_from_the_stack_with_no_layer": 0.296}, "r2SCAN": {"vacuum_step_hafnia_less_silica_eV": -3.06, "slab_gap_eV": 2.983, "highest_filled_state_shares": {"O": 0.9, "Si": 0.03, "Hf": 0.0, "Ta": 0.0, "Lu": 0.07}, "lowest_empty_state_shares": {"O": 0.4, "Si": 0.0, "Hf": 0.58, "Ta": 0.02, "Lu": 0.0}, "threshold_shift_V": 2.292, "largest_force_left_eV_per_angstrom": 0.375, "dopants": {"Lu": {"effective_coordination_number": 4.22, "oxygen_bond_angstrom": 2.099, "share_of_its_oxygens_on_Si": 0.33, "share_of_its_oxygens_on_Hf": 0.33}, "Ta": {"effective_coordination_number": 4.54, "oxygen_bond_angstrom": 1.914, "share_of_its_oxygens_on_Si": 0.21, "share_of_its_oxygens_on_Hf": 0.42}}, "Si_O_Si_bridges": 44, "oxygens_on_one_Si": 8, "O_O_bonds": 0}, "structure_from_the_learned_potentials": {"cell_angstrom": [10.5, 10.5, 30.0], "elements": "O Si Si O O Si Si O O Si O O O O O O Si Si O O O O O Si O O O O O Si O O Si Si Si O O O O O Si O Si O O Si O Si O O O O O O Si Si Si O Si O Si O O O O O Si Si Si O O O O O Hf O O O O O Hf O Hf O Hf O O O O Hf O O O O O Hf O Hf Hf O Hf O O Hf Hf O O O O Hf O O Hf O O Hf Hf O Hf Hf O Hf Hf O O O Hf O O O O Hf O Hf O O Hf Hf O O O O O O O Ta Lu O Ta O O O O O O O O Ta O Ta O O Ta O O O O Lu Ta O", "tags": "10001001011011011111001100001111101001110010110010011001110010110010011122221221212122121122222112222121121211221221121211111121211221122211111111111111111111111111111111", "positions_angstrom": [[1.566, 1.439, 10.514], [0.858, 0.258, 6.721], [0.683, 7.931, 6.373], [0.767, 7.976, 8.004], [7.858, 1.816, 13.169], [5.648, 7.048, 6.628], [1.409, 3.101, 6.786], [1.385, 5.608, 12.654], [6.904, 7.275, 5.576], [4.725, 2.264, 10.936], [0.257, 8.039, 12.768], [8.52, 2.298, 8.249], [5.859, 1.766, 9.82], [7.052, 10.198, 11.937], [2.857, 6.079, 8.093], [1.697, 9.956, 12.109], [0.666, 5.354, 11.228], [8.213, 0.803, 11.96], [9.635, 5.712, 11.472], [2.367, 8.536, 9.63], [10.346, 3.455, 6.528], [1.143, 9.414, 5.839], [3.876, 1.007, 11.63], [0.192, 9.41, 11.909], [4.306, 6.373, 5.972], [8.108, 4.556, 7.027], [7.948, 8.412, 7.66], [8.141, 2.042, 5.776], [7.93, 7.839, 11.206], [7.351, 2.418, 9.473], [4.77, 5.892, 13.085], [1.217, 6.311, 10.074], [4.223, 7.04, 12.129], [8.178, 8.204, 6.04], [6.643, 8.83, 11.183], [1.36, 10.481, 8.244], [1.685, 6.778, 5.845], [3.538, 3.134, 10.181], [6.37, 9.308, 9.65], [2.919, 7.688, 12.902], [8.206, 0.493, 6.329], [6.148, 6.028, 7.776], [8.035, 1.722, 14.754], [6.993, 0.261, 7.424], [0.95, 3.854, 10.749], [1.483, 7.082, 13.326], [1.627, 2.932, 8.373], [8.802, 3.104, 6.852], [10.36, 9.261, 10.3], [5.395, 8.51, 7.357], [6.852, 3.969, 9.278], [7.139, 5.378, 11.624], [3.79, 6.563, 10.601], [9.749, 0.4, 6.843], [2.838, 5.842, 6.499], [1.952, 2.893, 9.93], [8.231, 6.256, 10.911], [2.193, 3.02, 15.434], [6.639, 9.308, 8.092], [1.596, 1.596, 6.153], [2.28, 0.922, 11.864], [2.412, 4.269, 6.213], [5.337, 8.216, 11.873], [8.283, 1.765, 10.66], [9.667, 7.594, 5.85], [8.064, 9.692, 5.334], [2.617, 6.91, 9.53], [0.899, 9.18, 9.094], [7.376, 5.182, 8.344], [8.312, 6.09, 9.282], [9.622, 1.921, 15.016], [5.413, 3.041, 12.127], [4.605, 6.636, 22.854], [4.274, 8.386, 24.665], [3.126, 10.136, 24.239], [7.083, 4.886, 24.619], [7.403, 5.032, 17.299], [9.528, 8.389, 24.662], [7.126, 10.139, 22.66], [1.036, 3.321, 18.978], [0.462, 1.386, 23.133], [8.823, 6.669, 19.008], [5.719, 4.885, 23.141], [6.247, 9.836, 18.89], [3.129, 3.136, 24.237], [1.831, 4.891, 24.615], [3.288, 1.419, 20.662], [7.132, 6.63, 22.658], [6.138, 3.328, 19.072], [7.509, 10.171, 20.509], [4.602, 3.136, 22.846], [4.6, 10.139, 22.855], [9.853, 6.64, 22.849], [1.83, 1.386, 24.605], [9.527, 4.891, 24.666], [2.202, 10.133, 20.548], [3.292, 8.393, 20.888], [8.382, 6.636, 24.242], [5.717, 1.388, 23.144], [9.525, 1.382, 24.661], [8.38, 3.137, 24.247], [0.794, 1.769, 17.158], [1.877, 3.14, 22.653], [2.214, 3.204, 20.636], [4.769, 5.008, 19.442], [7.132, 3.137, 22.661], [6.034, 1.341, 20.833], [9.853, 3.14, 22.857], [0.756, 1.39, 20.858], [10.162, 1.383, 19.102], [9.846, 10.136, 22.844], [7.086, 8.386, 24.611], [9.99, 4.898, 19.197], [1.877, 10.133, 22.652], [1.881, 6.636, 22.653], [7.531, 3.081, 20.557], [7.451, 6.647, 20.56], [4.271, 1.391, 24.665], [4.775, 8.3, 19.48], [3.129, 6.635, 24.24], [6.01, 4.924, 21.039], [4.736, 1.43, 19.12], [2.141, 6.652, 20.574], [0.738, 4.895, 20.969], [3.312, 4.921, 20.904], [3.593, 3.306, 19.028], [0.468, 4.89, 23.138], [0.859, 6.626, 19.005], [1.833, 8.388, 24.609], [8.263, 6.239, 14.984], [0.748, 8.416, 20.915], [8.38, 10.136, 24.241], [7.083, 1.39, 24.62], [10.038, 8.421, 19.158], [6.029, 8.408, 21.043], [4.273, 4.882, 24.66], [0.466, 8.39, 23.134], [5.715, 8.387, 23.141], [2.386, 7.965, 17.205], [8.962, 10.226, 18.83], [8.535, 4.852, 20.697], [8.618, 1.366, 20.718], [8.562, 8.447, 20.674], [6.065, 6.668, 19.107], [1.041, 10.076, 18.86], [1.214, 6.612, 16.79], [2.627, 10.025, 17.029], [10.056, 5.332, 17.126], [6.462, 3.428, 17.052], [7.513, 0.354, 15.452], [1.282, 6.829, 14.924], [3.47, 1.531, 17.418], [4.823, 4.084, 16.865], [8.952, 3.06, 18.898], [1.591, 10.489, 15.236], [7.135, 3.012, 15.263], [2.208, 5.006, 17.179], [6.562, 9.968, 16.885], [1.649, 1.793, 13.118], [2.282, 3.068, 17.336], [3.734, 10.051, 19.048], [4.852, 9.602, 16.476], [1.003, 1.661, 14.881], [7.381, 8.259, 16.866], [6.242, 1.445, 17.488], [3.617, 6.647, 19.122], [9.603, 0.032, 12.375], [6.256, 4.532, 13.176], [8.466, 6.58, 16.688], [10.088, 7.855, 17.066]]}, "structure_after_r2SCAN": {"cell_angstrom": [10.5, 10.5, 30.0], "elements": "O Si Si O O Si Si O O Si O O O O O O Si Si O O O O O Si O O O O O Si O O Si Si Si O O O O O Si O Si O O Si O Si O O O O O O Si Si Si O Si O Si O O O O O Si Si Si O O O O O Hf O O O O O Hf O Hf O Hf O O O O Hf O O O O O Hf O Hf Hf O Hf O O Hf Hf O O O O Hf O O Hf O O Hf Hf O Hf Hf O Hf Hf O O O Hf O O O O Hf O Hf O O Hf Hf O O O O O O O Ta Lu O Ta O O O O O O O O Ta O Ta O O Ta O O O O Lu Ta O", "tags": "10001001011011011111001100001111101001110010110010011001110010110010011122221221212122121122222112222121121211221221121211111121211221122211111111111111111111111111111111", "positions_angstrom": [[1.593, 1.49, 10.547], [0.858, 0.258, 6.721], [0.683, 7.931, 6.373], [0.767, 7.976, 8.004], [7.983, 1.98, 13.183], [5.648, 7.048, 6.628], [1.409, 3.101, 6.786], [1.387, 5.716, 12.775], [6.904, 7.275, 5.576], [4.794, 2.177, 10.775], [0.338, 8.152, 12.759], [8.52, 2.298, 8.249], [5.911, 1.698, 9.666], [7.127, 10.255, 11.966], [2.857, 6.079, 8.093], [1.718, 10.143, 12.28], [0.76, 5.414, 11.296], [8.257, 0.898, 11.99], [9.708, 5.717, 11.448], [2.396, 8.577, 9.606], [10.346, 3.455, 6.528], [1.143, 9.414, 5.839], [3.987, 0.889, 11.437], [0.251, 9.547, 11.95], [4.306, 6.373, 5.972], [8.108, 4.556, 7.027], [7.948, 8.412, 7.66], [8.141, 2.042, 5.776], [8.034, 7.873, 11.204], [7.376, 2.427, 9.445], [4.721, 5.868, 12.971], [1.337, 6.388, 10.179], [4.317, 7.079, 12.014], [8.178, 8.204, 6.04], [6.752, 8.873, 11.193], [1.36, 10.481, 8.244], [1.685, 6.778, 5.845], [3.61, 3.089, 10.086], [6.427, 9.316, 9.666], [3.0, 7.792, 12.686], [8.206, 0.493, 6.329], [6.148, 6.028, 7.776], [8.55, 2.277, 14.645], [6.993, 0.261, 7.424], [1.121, 3.929, 10.816], [1.606, 7.249, 13.273], [1.627, 2.932, 8.373], [8.802, 3.104, 6.852], [10.434, 9.349, 10.351], [5.395, 8.51, 7.357], [6.852, 3.969, 9.278], [7.228, 5.423, 11.715], [3.95, 6.64, 10.472], [9.749, 0.4, 6.843], [2.838, 5.842, 6.499], [2.004, 2.922, 9.915], [8.297, 6.278, 10.922], [2.699, 3.665, 15.349], [6.639, 9.308, 8.092], [1.596, 1.596, 6.153], [2.428, 0.994, 11.831], [2.412, 4.269, 6.213], [5.48, 8.216, 11.908], [8.282, 1.83, 10.674], [9.667, 7.594, 5.85], [8.064, 9.692, 5.334], [2.687, 6.962, 9.5], [0.899, 9.18, 9.094], [7.376, 5.182, 8.344], [8.311, 6.078, 9.299], [10.129, 2.615, 14.663], [5.49, 2.932, 11.982], [5.253, 7.462, 22.864], [4.923, 9.211, 24.675], [3.774, 10.962, 24.249], [7.732, 5.712, 24.629], [7.919, 5.816, 17.059], [10.176, 9.215, 24.672], [7.774, 10.965, 22.67], [1.633, 4.091, 19.004], [1.111, 2.212, 23.143], [9.456, 7.468, 19.049], [6.367, 5.711, 23.151], [6.921, 10.567, 18.931], [3.777, 3.962, 24.247], [2.48, 5.717, 24.625], [3.918, 2.252, 20.67], [7.78, 7.456, 22.668], [6.741, 4.205, 18.977], [8.16, 10.996, 20.523], [5.25, 3.962, 22.856], [5.249, 10.965, 22.865], [10.502, 7.466, 22.86], [2.478, 2.212, 24.615], [10.175, 5.717, 24.676], [2.839, 10.96, 20.542], [3.931, 9.217, 20.914], [9.03, 7.462, 24.252], [6.365, 2.214, 23.154], [10.173, 2.208, 24.671], [9.029, 3.963, 24.258], [1.182, 2.666, 17.123], [2.525, 3.966, 22.663], [2.842, 4.018, 20.627], [5.387, 5.826, 19.485], [7.781, 3.963, 22.671], [6.66, 2.192, 20.794], [10.501, 3.966, 22.867], [1.39, 2.193, 20.866], [10.765, 2.217, 19.098], [10.495, 10.962, 22.854], [7.734, 9.212, 24.621], [10.612, 5.704, 19.239], [2.525, 10.959, 22.662], [2.529, 7.462, 22.663], [8.119, 3.907, 20.519], [8.099, 7.472, 20.575], [4.92, 2.217, 24.675], [5.416, 9.114, 19.521], [3.777, 7.461, 24.25], [6.64, 5.697, 21.054], [5.313, 2.312, 19.089], [2.772, 7.476, 20.578], [1.38, 5.716, 20.987], [3.945, 5.739, 20.929], [4.205, 4.148, 19.004], [1.116, 5.716, 23.148], [1.508, 7.419, 19.01], [2.482, 9.214, 24.62], [9.152, 7.25, 14.955], [1.39, 9.231, 20.92], [9.028, 10.961, 24.251], [7.731, 2.216, 24.63], [10.673, 9.229, 19.152], [6.671, 9.219, 21.074], [4.922, 5.708, 24.67], [1.115, 9.216, 23.144], [6.363, 9.213, 23.151], [3.019, 8.653, 17.061], [9.596, 11.036, 18.854], [9.156, 5.663, 20.731], [9.241, 2.204, 20.727], [9.208, 9.267, 20.692], [6.701, 7.459, 19.146], [1.699, 10.869, 18.842], [1.786, 7.328, 16.763], [3.299, 10.71, 17.023], [10.637, 6.087, 17.199], [7.044, 4.15, 16.924], [8.251, 1.021, 15.607], [1.676, 7.265, 14.91], [3.947, 2.298, 17.465], [5.39, 4.638, 16.576], [9.538, 3.89, 18.917], [2.031, 11.197, 15.419], [7.658, 3.579, 15.139], [2.807, 5.731, 17.167], [7.18, 10.694, 16.95], [2.159, 2.081, 13.063], [2.774, 3.813, 17.254], [4.39, 10.864, 19.072], [5.463, 10.371, 16.512], [1.503, 2.301, 14.792], [7.952, 8.981, 16.93], [6.811, 2.2, 17.527], [4.241, 7.475, 19.136], [9.65, 0.152, 12.404], [6.173, 4.457, 13.085], [9.083, 7.366, 16.668], [10.724, 8.63, 17.113]]}, "run_times": ["melt and quench of 2 cells with the learned potential PET-MAD, 64 runs (170 atoms): 3,289 to 6,056 s each on 4 vCPUs (AMD EPYC, Intel Xeon).", "r²SCAN relaxation, 127 runs (170 atoms): 133 to 1,243 s each on 16 vCPUs (AMD EPYC, Intel Xeon).", "HSE06 single point, 4 runs (170 atoms): 658 to 1,104 s each on 16 vCPUs (AMD EPYC, Intel Xeon)."]}